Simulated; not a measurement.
{"formula": "VO(HPO4)·2H2O", "space_group": "P2_1/c", "property": "electric field gradients and quadrupole couplings", "method": {"name": "r²SCAN+U+rVV10 (U = 1 eV on V)", "program": "dft", "known_error": "In our tests on 74 crystals, none a known magnet or with a U, 83 quadrupole couplings lay typically 10% from the measured ones, but small ones can be far off, and in four salts with nearly degenerate d orbitals Fe's Mössbauer splittings were mostly 1.6 to 3 times too large."}, "notes": ["The gradients are for atoms at rest. Vzz is the tensor's principal value of largest size. A coupling is the size of eQVzz/h, for the isotope's tabulated quadrupole moment Q (Stone, IAEA, INDC(NDS)-0833, 2021). A site's number counts its element's sites in the structure's order.", "The gradients are those of the magnetic state, whose order, uneven filling of the orbitals or slight distortion can give a site a gradient or an asymmetry that the structure's symmetry forbids. Where it makes a site's atoms differ, the largest is given. An NQR line leaves out the hyperfine field of that order, which would split it.", "Our tests had no ²H. Where water or a CH₃, NH₃ or NH₄ group turns, a measured coupling is an average, and can be far smaller.", "The remaining notes are on the crystal's structure and ground state.", "r²SCAN+U+rVV10 can choose the wrong magnetic order, or give one to a crystal that really has none.", "A U can give moments to a compound with one d electron that really has none, as it does the metal SrVO₃, and VO₂, whose ions really pair."], "caution": "Some of these results are doubtful; see the notes after them.", "values": {"sites": {"V": {"Vzz_1e21_V_per_m2": 3.41, "asymmetry": 0.5, "Vzz_axis": "towards a neighbouring O", "isotope": "51V", "quadrupole_coupling_size_MHz": 4.29, "highest_NQR_line_MHz": 0.896}, "H1": {"Vzz_1e21_V_per_m2": 3.3, "asymmetry": 0.14, "isotope": "2H", "quadrupole_coupling_size_MHz": 0.228, "highest_NQR_line_MHz": 0.179}, "H2": {"Vzz_1e21_V_per_m2": 2.97, "asymmetry": 0.15, "isotope": "2H", "quadrupole_coupling_size_MHz": 0.205, "highest_NQR_line_MHz": 0.161}, "H3": {"Vzz_1e21_V_per_m2": 3.38, "asymmetry": 0.11, "isotope": "2H", "quadrupole_coupling_size_MHz": 0.234, "highest_NQR_line_MHz": 0.182}, "H4": {"Vzz_1e21_V_per_m2": 2.89, "asymmetry": 0.1, "isotope": "2H", "quadrupole_coupling_size_MHz": 0.2, "highest_NQR_line_MHz": 0.155}, "H5": {"Vzz_1e21_V_per_m2": 3.85, "asymmetry": 0.09, "isotope": "2H", "quadrupole_coupling_size_MHz": 0.266, "highest_NQR_line_MHz": 0.206}, "P": {"Vzz_1e21_V_per_m2": 1.99, "asymmetry": 0.38}, "O1": {"Vzz_1e21_V_per_m2": -0.85, "asymmetry": 0.32, "isotope": "17O", "quadrupole_coupling_size_MHz": 0.529, "highest_NQR_line_MHz": 0.155}, "O2": {"Vzz_1e21_V_per_m2": 9.19, "asymmetry": 0.54, "isotope": "17O", "quadrupole_coupling_size_MHz": 5.69, "highest_NQR_line_MHz": 1.62}, "O3": {"Vzz_1e21_V_per_m2": 9.8, "asymmetry": 0.15, "isotope": "17O", "quadrupole_coupling_size_MHz": 6.07, "highest_NQR_line_MHz": 1.81}, "O4": {"Vzz_1e21_V_per_m2": 8.95, "asymmetry": 0.46, "isotope": "17O", "quadrupole_coupling_size_MHz": 5.54, "highest_NQR_line_MHz": 1.6}, "O5": {"Vzz_1e21_V_per_m2": -12.6, "asymmetry": 0.65, "isotope": "17O", "quadrupole_coupling_size_MHz": 7.82, "highest_NQR_line_MHz": 2.19}, "O6": {"Vzz_1e21_V_per_m2": 11.7, "asymmetry": 0.97, "isotope": "17O", "quadrupole_coupling_size_MHz": 7.26, "highest_NQR_line_MHz": 1.93}, "O7": {"Vzz_1e21_V_per_m2": -12.6, "asymmetry": 0.88, "isotope": "17O", "quadrupole_coupling_size_MHz": 7.82, "highest_NQR_line_MHz": 2.11}}}, "structure": {"cell": {"a": 7.401, "b": 7.201, "c": 9.448, "beta": 94.39}, "sites": [["V", "4e", 0.024, 0.1405, 0.2539], ["H", "4e", 0.1833, 0.0146, 0.0413], ["H", "4e", 0.337, 0.0232, 0.1685], ["H", "4e", 0.3596, 0.0182, 0.7463], ["H", "4e", 0.4807, 0.6697, 0.8882], ["H", "4e", 0.447, 0.1744, 0.8481], ["P", "4e", 0.2264, 0.6516, 0.988], ["O", "4e", 0.0636, 0.1407, 0.7879], ["O", "4e", 0.1217, 0.6785, 0.428], ["O", "4e", 0.1781, 0.475, 0.9067], ["O", "4e", 0.2049, 0.6338, 0.1471], ["O", "4e", 0.226, 0.0853, 0.1265], ["O", "4e", 0.4353, 0.6939, 0.983], ["O", "4e", 0.4703, 0.0902, 0.7712]], "relaxed_in": "r²SCAN+U+rVV10 (U = 1 eV on V)", "starting_structure": "a measured one from the Crystallography Open Database"}, "ground_state": {"method": "r²SCAN+U+rVV10", "program": "dft", "energy_above_hull_meV_per_atom": 0, "magnetic_order": "antiferromagnetic"}, "notes_on_the_results": {"notes": ["By Löwdin's projections, V's d orbitals hold 3.16 electrons, and dxy + dx²−y² − (dxz + dyz)/2 − dz² is +0.35, with z along the axis of Vzz. These counts move charge from anions to cations, so they compare only between sites with like neighbours, and to about 0.03 electron. A positive imbalance makes Vzz more positive, but uneven p orbitals, which aren't counted, often outweigh it.", "Where the asymmetry is near 1, Vzz's sign and axis say little.", "The remaining notes are on the crystal's structure and ground state.", "Its volume ends 6% smaller than in the measured structure from which it began. The calculation leaves out thermal and zero-point expansion.", "The electrons with a U may settle in several states, and this is the lowest that a search found in this cell."]}, "run_times": {"this_property": ["r²SCAN+U+rVV10 single point with electric field gradients (56 atoms, 80 k-points, spin-polarised): 2.0 min on 16 vCPUs (AMD EPYC).", "r²SCAN+U+rVV10 single point (56 atoms, 80 k-points, spin-polarised): 2.5 min on 16 vCPUs (AMD EPYC).", "Together these used 72 vCPU-minutes."]}}